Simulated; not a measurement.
{"formula": "CsRb2LaCl6", "space_group": "R3", "property": "spin–orbit splittings at the band edges", "method": {"name": "r²SCAN with spin–orbit coupling", "program": "dft", "known_error": "In our tests on 11 semiconductors with no atom heavier than tellurium, r²SCAN's split-off energies were typically 5% under the measured ones (in Carrier and Wei, arXiv:cond-mat/0403409), while its gaps are usually too narrow, and its spin splittings have had only one test against measurement (Sakano et al., arXiv:1205.3005)."}, "notes": ["The bands, and so the gap, were made self-consistent with spin–orbit coupling, with no atom moved.", "Coordinates of k are in the reciprocal axes of the conventional cell.", "The remaining notes are on the crystal's structure and ground state.", "The gap of a halide in r²SCAN+rVV10 is typically 25 to 35% too narrow, by our tests."], "values": {"r²SCAN_gap_without_the_coupling_eV": 5.33, "r²SCAN_gap_with_the_coupling_eV": 5.24, "valence_top_at": "near k = (0.29, 0.33, 0.58)", "conduction_bottom_at": "near k = (0.33, −0.17, 0.5)", "valence_spin_splitting_meV": 29, "conduction_spin_splitting_meV": 4}, "structure": {"cell": {"a": 8.137, "c": 20.221}, "sites": [["Cs", "3a", 0, 0, 0], ["Rb", "3a", 0, 0, 0.2143], ["Rb", "3a", 0, 0, 0.7287], ["La", "3a", 0, 0, 0.514], ["Cl", "9b", -0.0076, 0.7325, 0.6028], ["Cl", "9b", 0.057, 0.3498, 0.1122]], "relaxed_in": "r²SCAN+rVV10", "starting_structure": "a calculated one from the Alexandria database"}, "ground_state": {"method": "r²SCAN+rVV10", "program": "dft", "energy_above_hull_meV_per_atom": 77, "magnetic_order": "none"}, "notes_on_the_results": {"notes": ["Without the coupling, neither edge is a threefold level that lies clear of the other bands, so no split-off energy is given.", "Spins at the valence edge: the band's two branches lie 29 meV apart. The edge is a valley away from the k-points at which time reversal makes them meet, so it has no linear coefficient. Of such points the band comes nearest to the edge at the zone-boundary point k = (0.5, 0, 0.5), 22 meV lower, near which its branches part by 2αk, with α of 0.10 eV Å along [1 −3 1], under 0.05 roughly along [3 −1 −2], and next to nothing at right angles to both.", "Spins at the conduction edge: the band's two branches lie 4.3 meV apart. The edge is a valley away from the k-points at which time reversal makes them meet, so it has no linear coefficient."]}, "run_times": {"this_property": ["r²SCAN single point, 2 runs (10 atoms): 6 s (3×3×3 k-mesh) and 19 s (5×5×5 k-mesh) on 4 vCPUs.", "r²SCAN single point with band energies, 2 runs (10 atoms, 3×3×3 k-mesh): 22 s (bands at 41 k-points) and 34 s (bands at 43 k-points) on 4 vCPUs (Intel Xeon).", "r²SCAN+SOC single point with band energies (10 atoms, 3×3×3 k-mesh, with a search for the band edges over many further k-points): 41 s on 16 vCPUs (Intel Xeon).", "Together these used 16 vCPU-minutes."]}}